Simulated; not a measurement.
{"material": "amorphous Fe₇₀B₂₄W₆", "nominal_atomic_percent": {"B": 24.0, "Fe": 70.0, "W": 6.0}, "how_its_cells_were_made": "The learned potential PET-OMat-S 1.0 cooled 4 melts of about 100 atoms (starting temperature 2200 to 2600 K) at 61 to 71 K/ps, with its pressure corrected to DFT's, to 45% of their starting temperature, and then to 300 K in a few ps. VASP, in r²SCAN at one k-point, with collinear spin from a ferromagnetic start, then relaxed each glass's atoms and volume at 0 K. So fast a quench leaves more disorder than a real glass has, and the composition may really crystallise or unmix.", "cell": "Number 4 of 4. One cell's values scatter about the glass's.", "atoms_in_the_cell": {"B": 24, "Fe": 70, "W": 6}, "structure": {"method": "A learned potential's quench, relaxed in r²SCAN by VASP.", "cubic_cell_side_angstrom": 10.18, "positions_angstrom": {"B": [[1.89, 3.37, 4.37], [3.2, 7.81, 0.43], [5.69, 7.2, 1.82], [0.77, 6.06, 2.97], [1.65, 7.58, 9.78], [9.52, 6.5, 3.79], [0.63, 5.96, 10.14], [9.16, 3.83, 2.32], [4.23, 6.14, 8.26], [4.99, 3.31, 1.11], [6.19, 8.36, 5.04], [8.76, 6.94, 7.83], [6.92, 6.33, 2.56], [3.16, 7.34, 4.37], [3.84, 1.6, 1.16], [6.03, 4.18, 5.17], [8.45, 1.75, 10.02], [3.62, 2.24, 8.33], [9.2, 4.47, 5.56], [6.1, 8.67, 0.65], [2.67, 1.86, 4.02], [7.5, 9.46, 4.83], [2.65, 0.36, 5.05], [0.25, 10.12, 2.66]], "Fe": [[1.73, 6.84, 1.52], [5.23, 4.99, 6.87], [0.23, 4.42, 3.88], [1.19, 4.31, 1.51], [4.53, 1.38, 4.81], [4.92, 4.4, 9.36], [3.05, 4.27, 7.72], [5.57, 1.52, 2.28], [0.93, 0.35, 6.41], [7.62, 8.35, 6.67], [1.77, 1.39, 1.89], [8.88, 2.6, 4.09], [8.7, 5.9, 9.64], [4.2, 9.05, 4.85], [3.6, 0.29, 2.92], [4.4, 9.67, 0.79], [9.45, 9.97, 0.79], [9.17, 4.82, 7.57], [6.03, 0.05, 6.15], [9.53, 1.89, 1.91], [6.65, 2.15, 4.42], [4.13, 5.36, 1.5], [1.38, 4.73, 6.01], [2.56, 2.26, 6.08], [3.91, 3.96, 5.08], [6.67, 6.19, 8.47], [3.55, 0.22, 7.14], [7.26, 5.84, 6.16], [9.22, 5.89, 1.79], [7.32, 2.87, 1.53], [7.66, 3.27, 6.32], [6.64, 5.18, 0.86], [8.23, 0.19, 3.09], [9.19, 0.15, 8.62], [7.81, 7.6, 3.94], [7.1, 1.17, 8.18], [5.95, 9.18, 2.97], [9.87, 8.59, 7.14], [5.4, 9.71, 8.72], [1.18, 6.96, 4.74], [3.79, 7.86, 2.45], [5.46, 3.95, 3.1], [3.36, 3.12, 2.58], [2.22, 8.55, 6.22], [9.26, 2.47, 8.19], [1.57, 1.98, 8.07], [5.04, 7.15, 10.0], [9.39, 6.54, 5.79], [0.9, 4.17, 8.96], [1.3, 9.51, 8.68], [3.21, 6.31, 6.21], [2.78, 5.75, 9.75], [2.94, 0.72, 9.65], [9.98, 8.11, 2.47], [7.07, 0.3, 0.66], [1.86, 9.05, 3.65], [7.54, 8.43, 9.11], [9.68, 9.01, 4.71], [1.74, 9.28, 1.08], [0.13, 2.78, 6.09], [9.2, 3.77, 0.23], [5.3, 1.85, 9.75], [9.82, 7.91, 9.95], [0.56, 1.79, 10.06], [7.8, 7.94, 1.4], [7.17, 3.63, 8.87], [2.7, 5.39, 3.55], [2.89, 3.18, 0.02], [3.26, 8.11, 8.56], [0.68, 1.22, 4.21]], "W": [[5.15, 7.77, 6.95], [8.58, 0.82, 6.0], [5.29, 2.5, 6.98], [5.27, 6.41, 4.3], [0.99, 6.6, 7.88], [7.77, 4.84, 3.83]]}}, "density": {"method": "The volume that VASP's r²SCAN gave after the learned potential's quench.", "known_error": "Against 31 measured amorphous metals it was 3% high on average, and its root-mean-square error in a change was 9%.", "g_per_cm3": 8.3}}